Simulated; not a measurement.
{"material": "amorphous Ga₂O₃", "defect": "Mo in place of Ga", "method": "These results are calculated by density functional theory, in the hybrid HSE06 unless a key names another functional. The film is modelled by 6 periodic cells, with no surface, which were chosen from 8 for a low energy and a wide gap. First the learned potential PET-MAD-S 1.6 quenched them from the melt at about 50 K/ps, with springs to keep hot anions from pairing. r²SCAN then aged each by keeping whichever of over 100 local disturbances lowered it, and r²SCAN+rVV10 relaxed it to zero stress. Plain r²SCAN then relaxed its atoms once more. Each site is a random Ga atom of a cell. The film only relaxes about the defect, and isn't melted or annealed with it, so an impurity that was there during growth may be bonded otherwise. Our plane-wave PAW DFT code relaxed each charge at fixed volume and spin, first in r²SCAN (500 eV) from distorted starts and from the neighbouring charges' structures, and then in HSE06 (450 eV) from the best of those, at the k-point (¼, ¼, ¼), with Γ too for the band edges. Spin–orbit coupling and zero-point motion are left out. Charged cells have Kumagai and Oba's correction, and vertical levels that of Gake et al., both in our own code, with the film's dielectric constants from perturbation theory in r²SCAN, at Γ in one to three of its cells.", "known_error": "In our tests, mostly on vacancies, H and main-group guests in oxides and nitrides, a site's thermodynamic level in HSE06 moved by 0.05 eV in VASP at the same structures (root mean square), by 0.2 in a cell four times as large, and by 0.2 with 60% more starts, which moved a mean of six sites by 0.1. Most hardly moved, and a few by 1 eV or more. Those starts moved HSE06's vertical levels by 0.4 eV, and formation energies in both HSE06 and r²SCAN by 0.2, apart from two sites in Si₃N₄. Where we compared them, HSE06's gaps of such cells lay from about 1.5 eV under measured ones (SiO₂ and AlN) to about 1 over (Nb₂O₅), so whether a level near an edge is in a real film's gap isn't settled.", "check_against_measurements": "In HSE06, eleven vertical levels in amorphous oxides were 0.9 eV from measured absorption, photoemission and detrapping energies (root mean square), which misses our bar of 0.6, though an absorption also has the attraction that these leave out. The error in a change was 1.2 eV, against 2.1 for predicting none. HSE06's thermodynamic levels in two silicate glasses failed against redox potentials in melts: under 80% of pairs were in order, and changes were worse than predicting none. A melt compensates each charge and these cells don't, and the errors follow the defect's charge, by about 1 eV for each unit.", "definitions": "A level is the Fermi level at which two relaxed charges are equal in energy, whatever barrier lies between them. A vertical level keeps the atoms of its first charge, and has no attraction between electron and hole. Each method's edges are its own highest filled and lowest empty levels of the same cell with nothing added. They can be tail states, and they and the film's own traps can lie on the miscoordinated atoms that a fast quench leaves. U is the level at which a charge gains an electron less that at which it loses one. It is given only at sites where every carrier is on or beside the defect, and the spin on the Mo changes in both steps with no bond between anions made or broken, so its mean needn't be the difference of the mean levels. A carrier counts as spread if under about half of it lies in a sphere of 15 atoms' volume. So small a cell can't hold a shallow, hydrogen-like state. A state with no unpaired electron is spin-restricted. Each method has its own state of each charge, which is the lowest that it found, except that one with a spread carrier has to be 0.7 eV lower to count, and one with a carrier trapped elsewhere 0.5 eV. Charges that weren't tried can be lower, as the film itself can trap further carriers. A bond is any contact within 0.45 Å of the covalent radii's sum that no third atom bridges at over 80°. Formation energies have the Fermi level at the method's own valence edge, and exchange atoms with bcc Mo and α-Ga. They leave out what the glass itself gained, where undoing the defect shows a gain. If the Mo held all the change, its formal valence would be the charge plus 3. An atom's spin or share is that in its Voronoi cell.", "charges_tried": ["+3", "+2", "+1", "0", "−1"], "site": "2 of 6", "place_angstrom": [1.39, 2.46, 10.1], "bonds_of_the_Ga_that_was_there_in_r2scan": "O at 1.78, O at 1.83, O at 1.87, O at 1.89 Å", "the_host_cells_atoms_by_number_of_bonds_in_r2scan": {"Ga": {"4": 19, "5": 19, "6": 4}, "O": {"2": 2, "3": 53, "4": 8}}, "structure_before_relaxing_made_from_the_r2scan_host": {"lattice_angstrom": [[10.772, 0.074, 0.26], [0.074, 10.744, 0.221], [0.26, 0.223, 10.659]], "positions_angstrom": {"Ga1": [8.66, 9.15, 8.93], "Ga2": [5.09, 0.14, 0.2], "Ga3": [2.61, 4.61, 4.23], "Ga4": [6.27, 3.37, 10.54], "Ga5": [2.58, 6.67, 6.36], "Ga6": [7.23, 2.0, 4.93], "Ga7": [5.84, 1.56, 8.2], "Ga8": [10.03, 5.46, 1.34], "Ga9": [8.7, 2.37, 1.81], "Ga10": [0.92, 3.1, 2.36], "Ga11": [4.63, 1.23, 5.63], "Ga12": [4.9, 5.85, 9.79], "Ga13": [5.24, 5.26, 2.27], "Ga14": [0.95, 8.96, 5.02], "Ga15": [7.4, 4.46, 7.57], "Ga16": [3.65, 9.39, 5.98], "Ga17": [5.76, 6.94, 7.0], "Ga18": [5.61, 9.08, 8.8], "Ga19": [10.11, 10.98, 7.26], "Ga20": [9.74, 5.95, 9.29], "Ga21": [10.93, 10.79, 10.36], "Ga22": [0.41, 8.39, 1.91], "Ga23": [4.31, 2.28, 2.69], "Ga24": [1.49, 1.57, 4.85], "Ga25": [3.27, 7.55, 3.47], "Ga26": [2.95, 7.79, 0.25], "Ga27": [2.09, 5.26, 9.38], "Ga28": [6.81, 7.63, 3.38], "Ga29": [5.12, 10.07, 3.13], "Ga30": [4.14, 4.08, 7.22], "Ga31": [7.16, 9.95, 5.97], "Ga32": [2.99, 10.2, 9.19], "Ga33": [10.86, 6.23, 4.3], "Ga34": [8.72, 1.88, 9.46], "Ga35": [8.7, 7.21, 5.88], "Ga36": [10.79, 3.38, 7.6], "Ga37": [7.86, 4.56, 4.27], "Ga38": [0.92, 8.17, 8.23], "Ga39": [8.25, 9.91, 1.34], "Ga40": [9.87, 0.3, 3.76], "Ga41": [7.17, 7.0, 0.48], "O42": [4.91, 7.31, 8.68], "O43": [9.12, 5.75, 4.71], "O44": [6.49, 4.9, 9.56], "O45": [9.9, 7.72, 8.8], "O46": [0.0, 9.32, 3.41], "O47": [5.4, 2.18, 4.23], "O48": [10.19, 9.26, 0.9], "O49": [7.25, 8.33, 9.73], "O50": [1.88, 8.6, 6.65], "O51": [7.67, 6.41, 7.15], "O52": [7.63, 8.35, 4.84], "O53": [10.49, 6.78, 2.52], "O54": [9.76, 1.83, 7.86], "O55": [1.87, 6.68, 4.57], "O56": [4.22, 7.48, 5.95], "O57": [7.63, 2.39, 0.34], "O58": [6.4, 0.94, 6.41], "O59": [3.78, 5.7, 3.22], "O60": [2.92, 0.62, 5.48], "O61": [0.81, 2.96, 5.79], "O62": [2.79, 2.83, 3.59], "O63": [4.08, 10.0, 7.77], "O64": [4.41, 2.29, 7.21], "O65": [3.24, 6.23, 10.67], "O66": [2.99, 4.82, 6.01], "O67": [8.68, 9.83, 7.24], "O68": [0.93, 4.59, 3.46], "O69": [6.25, 10.74, 9.34], "O70": [5.49, 6.38, 0.83], "O71": [2.75, 9.14, 4.31], "O72": [7.65, 3.6, 5.84], "O73": [6.44, 10.37, 1.71], "O74": [6.34, 8.75, 7.12], "O75": [7.81, 8.09, 1.88], "O76": [0.24, 10.02, 8.37], "O77": [5.3, 10.18, 4.97], "O78": [8.8, 10.69, 10.13], "O79": [8.27, 0.46, 4.75], "O80": [1.9, 0.68, 9.81], "O81": [10.39, 1.86, 10.51], "O82": [0.31, 10.75, 5.48], "O83": [5.05, 8.21, 3.03], "O84": [5.1, 2.04, 10.06], "O85": [1.62, 6.39, 7.92], "O86": [5.66, 5.04, 6.9], "O87": [9.98, 3.72, 1.88], "O88": [4.32, 9.54, 10.5], "O89": [10.46, 7.62, 5.7], "O90": [0.43, 1.56, 3.26], "O91": [6.69, 5.75, 3.37], "O92": [9.4, 4.57, 8.15], "O93": [3.77, 4.57, 8.93], "O94": [4.09, 0.6, 1.95], "O95": [7.28, 2.7, 8.48], "O96": [0.46, 5.71, 10.17], "O97": [2.0, 8.68, 9.66], "O98": [8.96, 0.56, 2.13], "O99": [8.76, 5.98, 10.94], "O100": [7.85, 2.97, 3.35], "O101": [5.19, 3.55, 1.62], "O102": [2.24, 8.05, 1.91], "O103": [1.3, 3.58, 8.66], "O104": [1.89, 3.05, 0.83], "Mo105": [1.39, 2.46, 10.1]}}, "gap_in_hse06_ev": 3.72, "gap_in_r2scan_ev": 2.51, "levels": [{"charges": "+3/+2", "above_valence_edge_in_hse06_ev": 2.5, "below_conduction_edge_in_hse06_ev": 1.22, "above_valence_edge_in_r2scan_ev": 1.79}, {"charges": "+2/+1", "above_valence_edge_in_hse06_ev": 3.3, "below_conduction_edge_in_hse06_ev": 0.41, "above_valence_edge_in_r2scan_ev": 2.59}, {"charges": "+1/0", "above_valence_edge_in_hse06_ev": 3.4, "below_conduction_edge_in_hse06_ev": 0.32, "above_valence_edge_in_r2scan_ev": 2.55}, {"charges": "0/−1", "above_valence_edge_in_hse06_ev": 4.45, "below_conduction_edge_in_hse06_ev": -0.73, "above_valence_edge_in_r2scan_ev": 3.4, "notes_on_hse06": ["Here it lies above the conduction edge, so charge −1 is at best metastable."]}], "vertical_levels": [{"from_charge": "+3", "to_charge": "+2", "above_valence_edge_in_hse06_ev": 3.55, "below_conduction_edge_in_hse06_ev": 0.16}, {"from_charge": "+2", "to_charge": "+3", "above_valence_edge_in_hse06_ev": 0.97, "below_conduction_edge_in_hse06_ev": 2.75}, {"from_charge": "+1", "to_charge": "+2", "above_valence_edge_in_hse06_ev": 1.09, "below_conduction_edge_in_hse06_ev": 2.63}, {"from_charge": "0", "to_charge": "+1", "above_valence_edge_in_hse06_ev": 1.68, "below_conduction_edge_in_hse06_ev": 2.04}, {"from_charge": "−1", "to_charge": "0", "above_valence_edge_in_hse06_ev": 2.82, "below_conduction_edge_in_hse06_ev": 0.89}], "u_by_charge_in_hse06_ev": {"+2": 0.8, "+1": 0.1, "0": 1.05}, "states_in_hse06": [{"charge": "+3", "unpaired_electrons": 0, "lowest_of_the_charges_tried_at_fermi_levels": "below 2.50 eV", "formation_energy_in_r2scan_ev": -4.93, "correction_included_in_hse06_ev": 1.5, "bonds_of_the_added_Mo": "O at 1.72, O at 1.76, O at 1.77, O at 2.01, O at 2.06 Å", "unpaired_electrons_tried_in_either_method": [0], "starts": {"HSE06": 1, "r²SCAN": 10}, "largest_force_ev_per_angstrom": 0.019, "relaxed_positions_of_atoms_that_moved_over_0.15_angstrom": {"Ga1": [8.2, 8.38, 8.3], "Ga2": [4.91, 0.08, 0.24], "Ga4": [6.03, 3.31, 10.52], "Ga6": [7.1, 1.87, 4.77], "Ga7": [5.61, 1.36, 7.74], "Ga9": [8.53, 2.39, 1.72], "Ga10": [0.79, 3.04, 2.32], "Ga11": [4.0, 1.83, 5.22], "Ga12": [4.9, 6.05, 9.94], "Ga15": [7.14, 4.49, 8.06], "Ga16": [4.1, 9.26, 5.82], "Ga17": [5.86, 7.05, 7.05], "Ga18": [5.43, 9.2, 8.9], "Ga19": [9.93, 10.94, 7.41], "Ga21": [10.99, 10.46, 10.38], "Ga23": [3.98, 2.27, 2.39], "Ga24": [1.01, 1.69, 5.06], "Ga26": [2.76, 8.09, 0.16], "Ga29": [5.28, 10.13, 3.09], "Ga30": [4.26, 4.24, 7.25], "Ga32": [2.36, 10.62, 7.65], "Ga34": [7.97, 1.46, 9.33], "Ga36": [9.44, 3.26, 6.86], "Ga38": [0.94, 8.01, 8.31], "O43": [9.21, 5.6, 4.88], "O44": [6.41, 4.95, 9.73], "O47": [5.36, 1.94, 4.02], "O48": [10.04, 9.1, 1.0], "O49": [7.23, 8.49, 9.81], "O50": [1.74, 8.84, 6.85], "O51": [7.82, 6.77, 7.31], "O52": [7.54, 8.2, 4.92], "O54": [9.05, 1.71, 7.81], "O57": [7.46, 2.32, 0.22], "O58": [6.64, 0.9, 6.35], "O60": [2.52, 0.85, 5.77], "O61": [0.32, 3.05, 5.99], "O62": [2.99, 2.81, 3.96], "O63": [4.13, 10.03, 7.53], "O64": [4.43, 2.47, 6.89], "O65": [3.17, 6.49, 10.59], "O67": [8.82, 9.56, 7.05], "O69": [6.21, 11.02, 9.38], "O71": [2.77, 9.1, 4.5], "O72": [7.84, 3.41, 5.83], "O74": [6.42, 8.89, 7.28], "O76": [0.57, 10.7, 8.31], "O77": [5.48, 10.06, 4.9], "O78": [9.04, 10.81, 10.2], "O79": [8.15, 0.34, 4.47], "O80": [2.86, 1.15, 8.75], "O81": [11.99, 1.06, 11.01], "O82": [0.08, 10.81, 5.55], "O84": [4.52, 2.06, 10.45], "O85": [1.77, 6.4, 7.9], "O86": [5.85, 5.14, 6.91], "O87": [10.0, 3.63, 1.67], "O89": [10.57, 7.59, 5.59], "O90": [0.31, 1.62, 3.35], "O92": [9.01, 4.52, 8.21], "O94": [3.99, 0.45, 1.99], "O95": [6.64, 2.72, 8.6], "O97": [1.63, 8.91, 9.76], "O98": [9.06, 0.65, 1.95], "O103": [1.62, 3.42, 9.49], "O104": [2.34, 2.7, 1.35], "Mo105": [2.48, 2.1, 10.18]}}, {"charge": "+2", "unpaired_electrons": 1, "carriers": "on or beside the defect", "lowest_of_the_charges_tried_at_fermi_levels": "above 2.50 eV and below 3.30 eV", "formation_energy_in_r2scan_ev": -3.14, "correction_included_in_hse06_ev": 0.82, "bonds_of_the_added_Mo": "O at 1.73, O at 1.83, O at 1.90, O at 2.06, O at 2.10 Å", "atoms_with_most_spin": [{"atom": "Mo105", "spin": 0.77}], "other_minima": [{"uncorrected_energy_over_this_in_hse06_ev": 0.26, "unpaired_electrons": 1}], "unpaired_electrons_tried_in_either_method": [1], "starts": {"HSE06": 2, "r²SCAN": 15}, "largest_force_ev_per_angstrom": 0.024, "relaxed_positions_of_atoms_that_moved_over_0.15_angstrom": {"Ga1": [8.22, 8.33, 8.3], "Ga2": [4.83, 0.03, 0.3], "Ga3": [2.72, 4.72, 4.08], "Ga4": [6.04, 3.3, 10.48], "Ga6": [7.08, 1.83, 4.93], "Ga7": [5.26, 1.22, 7.75], "Ga9": [8.41, 2.4, 1.75], "Ga10": [0.69, 3.04, 2.29], "Ga11": [4.01, 1.86, 5.01], "Ga12": [4.88, 6.01, 9.92], "Ga15": [7.06, 4.37, 8.0], "Ga16": [4.1, 9.22, 5.8], "Ga18": [5.49, 9.15, 8.96], "Ga19": [9.94, 10.94, 7.44], "Ga20": [9.65, 5.81, 9.27], "Ga21": [11.06, 10.53, 10.38], "Ga23": [3.8, 2.33, 2.01], "Ga24": [0.95, 1.68, 5.08], "Ga25": [3.29, 7.71, 3.3], "Ga26": [2.72, 8.05, 0.12], "Ga28": [6.67, 7.72, 3.41], "Ga29": [5.37, 10.46, 3.22], "Ga30": [4.22, 4.22, 7.17], "Ga32": [2.42, 10.72, 7.64], "Ga34": [7.82, 1.37, 9.26], "Ga35": [8.82, 7.18, 5.77], "Ga36": [9.41, 3.24, 6.9], "Ga38": [0.93, 8.0, 8.27], "O43": [9.21, 5.57, 4.86], "O45": [9.93, 7.56, 8.71], "O47": [5.47, 1.56, 3.95], "O48": [10.06, 9.18, 1.0], "O49": [7.25, 8.48, 9.81], "O50": [1.73, 8.88, 6.85], "O51": [7.83, 6.74, 7.29], "O54": [8.99, 1.68, 7.79], "O56": [4.33, 7.38, 5.99], "O57": [7.44, 2.31, 0.19], "O58": [6.58, 0.84, 6.49], "O59": [3.82, 5.82, 3.1], "O60": [2.53, 0.93, 5.69], "O61": [0.27, 3.06, 5.99], "O62": [3.18, 2.92, 3.74], "O63": [4.17, 10.03, 7.48], "O64": [4.58, 2.55, 6.59], "O65": [3.14, 6.43, 10.54], "O67": [8.85, 9.55, 7.1], "O69": [6.14, 10.99, 9.43], "O71": [2.76, 9.12, 4.5], "O72": [7.78, 3.44, 5.88], "O73": [6.44, 10.55, 1.64], "O74": [6.44, 8.84, 7.33], "O76": [0.63, 10.81, 8.3], "O77": [5.57, 9.87, 4.94], "O78": [9.03, 10.84, 10.18], "O79": [8.19, 0.37, 4.59], "O80": [3.24, 1.22, 8.54], "O81": [12.14, 1.04, 10.87], "O82": [0.08, 10.8, 5.57], "O83": [5.02, 8.39, 2.96], "O84": [4.51, 2.1, 10.59], "O85": [1.77, 6.39, 7.85], "O86": [5.81, 5.14, 6.88], "O87": [9.88, 3.65, 1.72], "O89": [10.58, 7.56, 5.61], "O90": [0.31, 1.62, 3.36], "O92": [8.94, 4.48, 8.23], "O94": [3.92, 0.46, 2.0], "O95": [6.47, 2.65, 8.59], "O97": [1.59, 8.88, 9.74], "O98": [9.01, 0.67, 2.0], "O103": [1.53, 3.44, 9.17], "O104": [2.16, 2.85, 1.2], "Mo105": [2.51, 2.25, 9.97]}}, {"charge": "+1", "unpaired_electrons": 2, "carriers": "on or beside the defect", "lowest_of_the_charges_tried_at_fermi_levels": "above 3.30 eV and below 3.40 eV", "formation_energy_in_r2scan_ev": -0.54, "correction_included_in_hse06_ev": 0.31, "bonds_of_the_added_Mo": "O at 1.80, O at 1.89, O at 1.92, O at 1.98 Å", "atoms_with_most_spin": [{"atom": "Mo105", "spin": 1.6}, {"atom": "O103", "spin": 0.1, "from_the_added_atom_angstrom": 1.9, "bonds": "Ga at 1.89, Mo at 1.89, Ga at 2.12 Å"}], "other_minima": [{"uncorrected_energy_over_this_in_hse06_ev": 0.17, "unpaired_electrons": 2}, {"uncorrected_energy_over_this_in_hse06_ev": 0.52, "unpaired_electrons": 0}], "unpaired_electrons_tried_in_either_method": [0, 2], "starts": {"HSE06": 3, "r²SCAN": 22}, "largest_force_ev_per_angstrom": 0.018, "relaxed_positions_of_atoms_that_moved_over_0.15_angstrom": {"O81": [10.53, 1.84, 10.37], "Mo105": [1.62, 2.45, 10.05]}}, {"charge": "0", "unpaired_electrons": 3, "carriers": "on or beside the defect", "lowest_of_the_charges_tried_at_fermi_levels": "above 3.40 eV", "formation_energy_in_r2scan_ev": 2.01, "bonds_of_the_added_Mo": "O at 2.04, O at 2.06, O at 2.09, O at 2.14, O at 2.14 Å", "atoms_with_most_spin": [{"atom": "Mo105", "spin": 2.43}, {"atom": "O80", "spin": 0.11, "from_the_added_atom_angstrom": 2.1, "bonds": "Ga at 1.81, Ga at 1.92, Mo at 2.09 Å"}, {"atom": "O104", "spin": 0.11, "from_the_added_atom_angstrom": 2.0, "bonds": "Ga at 1.86, Mo at 2.04, Ga at 2.05 Å"}, {"atom": "O103", "spin": 0.1, "from_the_added_atom_angstrom": 2.1, "bonds": "Ga at 1.85, Ga at 1.95, Mo at 2.06 Å"}], "other_minima": [{"uncorrected_energy_over_this_in_hse06_ev": 0.44, "unpaired_electrons": 1}], "unpaired_electrons_tried_in_either_method": [1, 3], "starts": {"HSE06": 2, "r²SCAN": 17}, "largest_force_ev_per_angstrom": 0.028, "relaxed_positions_of_atoms_that_moved_over_0.15_angstrom": {"Ga6": [7.19, 1.98, 4.66], "Ga7": [5.89, 1.52, 8.04], "Ga9": [8.88, 2.3, 1.57], "Ga15": [7.48, 4.39, 7.41], "Ga21": [11.04, 11.03, 10.44], "Ga23": [3.96, 2.28, 2.43], "Ga36": [10.84, 3.32, 7.78], "Ga37": [7.94, 4.52, 4.13], "O47": [5.4, 2.07, 4.05], "O57": [7.49, 2.27, 0.35], "O61": [0.87, 2.93, 5.96], "O62": [2.83, 2.79, 3.83], "O72": [7.59, 3.56, 5.68], "O76": [0.36, 10.13, 8.44], "O80": [2.04, 0.73, 9.87], "O81": [10.19, 1.91, 10.58], "O84": [4.89, 2.05, 10.2], "O87": [10.13, 3.73, 1.73], "O93": [3.72, 4.43, 8.99], "O96": [0.41, 5.85, 10.12], "O100": [8.01, 2.96, 3.19], "O103": [1.33, 3.58, 8.84], "O104": [2.4, 2.73, 1.17], "Mo105": [2.87, 2.64, 9.82]}}, {"charge": "−1", "unpaired_electrons": 2, "carriers": "on or beside the defect", "formation_energy_in_r2scan_ev": 5.41, "correction_included_in_hse06_ev": 0.03, "bonds_of_the_added_Mo": "O at 1.88, O at 1.89, O at 1.96, O at 2.06, Ga at 2.56 Å", "atoms_with_most_spin": [{"atom": "Mo105", "spin": 1.53}, {"atom": "O104", "spin": 0.11, "from_the_added_atom_angstrom": 1.9, "bonds": "Ga at 1.83, Mo at 1.88 Å"}], "other_minima": [{"uncorrected_energy_over_this_in_hse06_ev": -0.06, "unpaired_electrons": 4, "carriers": "some away from the defect"}, {"uncorrected_energy_over_this_in_hse06_ev": 0.29, "unpaired_electrons": 2}], "unpaired_electrons_tried_in_either_method": [0, 2, 4], "starts": {"HSE06": 3, "r²SCAN": 17}, "largest_force_ev_per_angstrom": 0.017, "relaxed_positions_of_atoms_that_moved_over_0.15_angstrom": {"Ga1": [8.86, 9.2, 8.97], "Ga9": [8.74, 2.41, 1.64], "Ga21": [11.0, 10.64, 10.6], "Ga32": [3.06, 10.3, 9.06], "Ga37": [7.94, 4.5, 4.15], "O45": [9.91, 7.61, 8.69], "O48": [10.01, 8.98, 0.88], "O49": [7.38, 8.41, 9.73], "O54": [9.9, 1.83, 8.0], "O57": [7.38, 2.23, 0.41], "O63": [4.19, 9.93, 7.7], "O76": [0.03, 9.88, 8.47], "O80": [2.29, 1.18, 8.83], "O81": [10.06, 2.61, 10.54], "O87": [9.9, 3.85, 2.1], "O97": [1.99, 8.84, 9.63], "O103": [1.23, 3.73, 8.69], "O104": [1.69, 2.9, 0.79], "Mo105": [1.2, 2.16, 10.03]}}]}